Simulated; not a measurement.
{"formula": "LiMn2O4", "space_group": "C2/m", "property": "electric field gradients and quadrupole couplings", "method": {"name": "r²SCAN+U (U = 1.7 eV on Mn)", "program": "dft", "known_error": "In our tests on 74 crystals, none a known magnet or with a U, 83 quadrupole couplings lay typically 10% from the measured ones, but small ones can be far off, and in four salts with nearly degenerate d orbitals Fe's Mössbauer splittings were mostly 1.6 to 3 times too large."}, "notes": ["The gradients are for atoms at rest. Vzz is the tensor's principal value of largest size. A coupling is the size of eQVzz/h, for the isotope's tabulated quadrupole moment Q (Stone, IAEA, INDC(NDS)-0833, 2021). A site's number counts its element's sites in the structure's order.", "The gradients are those of the magnetic state, whose order, uneven filling of the orbitals or slight distortion can give a site a gradient or an asymmetry that the structure's symmetry forbids. Where it makes a site's atoms differ, the largest is given. An NQR line leaves out the hyperfine field of that order, which would split it.", "The remaining notes are on the crystal's structure and ground state.", "In our tests on oxides, the gap in r²SCAN with a U missed measured ones by 0.5 eV on average, and was about as often too wide as too narrow.", "r²SCAN+U can choose the wrong magnetic order, or give one to a crystal that really has none.", "With a U, an order of the d orbitals can distort a crystal far more than it really does."], "caution": "Some of these results are doubtful; see the notes after them.", "structure": {"cell": {"a": 10.359, "b": 5.682, "c": 5.727, "beta": 123.2}, "sites": [["Li", "4i", 0.3878, 0, 0.6369], ["Mn", "2a", 0, 0, 0], ["Mn", "2c", 0, 0, 0.5], ["Mn", "4e", 0.25, 0.25, 0], ["O", "4i", 0.2518, 0, 0.2223], ["O", "4i", 0.2529, 0, 0.7818], ["O", "8j", 0.0271, 0.2264, 0.7763]], "relaxed_in": "r²SCAN+U (U = 1.7 eV on Mn)", "starting_structure": "a measured one from the Crystallography Open Database"}, "values": {"sites": {"Li": {"Vzz_1e21_V_per_m2": 0.06, "asymmetry": 0.42, "isotope": "7Li", "quadrupole_coupling_size_MHz": 0.058, "highest_NQR_line_MHz": 0.03}, "Mn1": {"Vzz_1e21_V_per_m2": 3.77, "asymmetry": 0.97, "isotope": "55Mn", "quadrupole_coupling_size_MHz": 30.1, "highest_NQR_line_MHz": 7.99}, "Mn2": {"Vzz_1e21_V_per_m2": -3.53, "asymmetry": 0.82, "Vzz_axis": "at 67° to its shortest bond (to O)", "isotope": "55Mn", "quadrupole_coupling_size_MHz": 28.2, "highest_NQR_line_MHz": 7.67}, "Mn3": {"Vzz_1e21_V_per_m2": 2.54, "asymmetry": 0.84, "Vzz_axis": "towards a neighbouring O", "isotope": "55Mn", "quadrupole_coupling_size_MHz": 20.3, "highest_NQR_line_MHz": 5.5}, "O1": {"Vzz_1e21_V_per_m2": -5.52, "asymmetry": 0.54, "isotope": "17O", "quadrupole_coupling_size_MHz": 3.42, "highest_NQR_line_MHz": 0.976}, "O2": {"Vzz_1e21_V_per_m2": -6.22, "asymmetry": 0.47, "isotope": "17O", "quadrupole_coupling_size_MHz": 3.85, "highest_NQR_line_MHz": 1.11}, "O3": {"Vzz_1e21_V_per_m2": 3.7, "asymmetry": 1.0, "isotope": "17O", "quadrupole_coupling_size_MHz": 2.29, "highest_NQR_line_MHz": 0.607}}}, "ground_state": {"method": "r²SCAN+U", "program": "dft", "energy_above_hull_meV_per_atom": 3, "magnetic_order": "ferrimagnetic"}, "notes_on_the_results": {"notes": ["By Löwdin's projections, Mn1's d orbitals hold 5.05 electrons, and dxy + dx²−y² − (dxz + dyz)/2 − dz² is +0.22, with z along the axis of Vzz; Mn2's d orbitals hold 5.05 electrons, and dxy + dx²−y² − (dxz + dyz)/2 − dz² is −0.26, with z along the axis of Vzz; Mn3's d orbitals hold 4.97 electrons, and dxy + dx²−y² − (dxz + dyz)/2 − dz² is +0.02, with z along the axis of Vzz. These counts move charge from anions to cations, so they compare only between sites with like neighbours, and to about 0.03 electron. A positive imbalance makes Vzz more positive, but uneven p orbitals, which aren't counted, often outweigh it.", "Where the asymmetry is near 1, Vzz's sign and axis say little.", "The remaining notes are on the crystal's structure and ground state.", "The crystal's structure is within 0.1 Å of space group Imma.", "The crystal's relaxation began in space group Fd-3m with 14 atoms in the primitive cell, and didn't keep that symmetry.", "The electrons with a U may settle in several states, and this is the lowest that a search found in this cell."]}, "run_times": {"this_property": ["r²SCAN+U single point with electric field gradients (14 atoms, 300 k-points, spin-polarised): 30 s on 16 vCPUs (AMD EPYC).", "r²SCAN+U single point (14 atoms, 300 k-points, spin-polarised): 24 s on 16 vCPUs (AMD EPYC).", "Together these used 14 vCPU-minutes."]}}